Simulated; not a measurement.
{"formula": "Ba2Pt5Au12", "space_group": "R-3m", "property": "relaxed structure and formation energy", "method": {"name": "r²SCAN", "program": "dft", "known_error": "On alloys and other crystals with few anions or none in our tests, it missed measured formation enthalpies by 0.05 eV per atom and volumes by 1.5% on average. Its competing phases and elements may have used any of our builds. Put on one zero, their energies agreed within 0.13 meV per atom in nine of ten, but about one magnetic run in fifty ended in another state."}, "notes": ["A learned potential took the relaxation's first steps, and DFT finished it. No distortion of lower symmetry was looked for, except any that an order of spins or orbitals brings, so the crystal may be unstable against one.", "The values with spin–orbit coupling rest on a further run, with no atom moved. All the others leave it out.", "The hull is built from a list of measured and predicted phases of these elements, in the same method. Most of those were relaxed by a learned potential and then loosely by DFT, which in a few left the potential's cell as it was.", "In our tests the cohesive energies of 22 transition metals missed by 0.4 eV per atom on average, and a compound carries its elements' errors in proportion.", "The states at the Fermi level are averaged over about 0.1 eV.", "A label such as Pt1 counts that element's sites, in the structure's order.", "The formation energy is relative to bcc Ba, fcc Pt and fcc Au.", "Our list of phases has no other structure of this formula, so none was compared."], "values": {"formation_energy_eV_per_atom": -0.297, "energy_above_hull_meV_per_atom": 59, "cohesive_energy_eV_per_atom": 4.17, "band_gap_eV": 0.0, "states_at_fermi_level_per_eV_per_atom": 0.42, "unenhanced_sommerfeld_coefficient_mJ_per_K2_per_mol_of_atoms": 0.98, "density_g_per_cm3": 16.14, "volume_Å3_per_atom": 19.57, "magnetic_order": "none", "formation_energy_with_spin_orbit_eV_per_atom": -0.292, "band_gap_with_spin_orbit_eV": 0.0, "states_at_fermi_level_with_spin_orbit_per_eV_per_atom": 0.43, "dimensions_of_bonding": 3, "is_polar": false, "nearest_neighbours_Å": {"Pt–Au": 2.75, "Pt–Pt": 2.81, "Ba–Pt": 3.29}, "neighbours": {"Ba": "4 Pt (1 at 3.29 and 3 at 3.64 Å) and 15 Au (6 at 3.39, 6 at 3.50 and 3 at 3.75 Å)", "Pt1": "4 Pt (1 at 2.81 and 3 at 2.92 Å), 9 Au (3 at 2.96 and 6 at 3.17 Å) and 1 Ba at 3.29 Å", "Pt2": "8 Au (4 at 2.75 and 4 at 2.76 Å), 2 Pt at 2.92 Å and 2 Ba at 3.64 Å [icosahedron]", "Au1": "4 Pt (2 at 2.75 and 2 at 3.17 Å), 6 Au (2 at 2.84, 2 at 2.90 and 2 at 2.91 Å) and 2 Ba at 3.39 Å [distorted icosahedron]", "Au2": "3 Pt (2 at 2.76 and 1 at 2.96 Å), 6 Au (2 at 2.82, 2 at 2.90 and 2 at 2.91 Å) and 3 Ba (2 at 3.50 and 1 at 3.75 Å)"}, "lowest_mixture_of_other_formulas": [{"formula": "Ba2Pt5Au5", "space_group": "Pmmm", "share_of_atoms": 0.632, "formation_energy_eV_per_atom": -0.563, "structure_is_from": "Alexandria"}, {"formula": "Au", "share_of_atoms": 0.368}], "energy_above_that_mixture_meV_per_atom": 59}, "structure": {"cell": {"a": 9.594, "c": 13.992}, "sites": [["Ba", "6c", 0, 0, 0.3353], ["Pt", "6c", 0, 0, 0.1005], ["Pt", "9d", 0.5, 0, 0.5], ["Au", "18f", 0.2964, 0, 0], ["Au", "18h", 0.1652, 0.8348, 0.1806]], "relaxed_in": "r²SCAN", "before_relaxation": {"source": "a calculated one from the Alexandria database", "space_group": "R-3m", "cell": {"a": 9.694, "c": 14.142}, "sites": [["Ba", "6c", 0, 0, 0.3347], ["Pt", "6c", 0, 0, 0.0998], ["Pt", "9d", 0.5, 0, 0.5], ["Au", "18f", 0.2956, 0, 0], ["Au", "18h", 0.1653, 0.8347, 0.1806]]}}, "notes_on_the_results": {"notes": ["No lower state came from starting with parallel or opposed spins."]}, "run_times": {"relaxation_and_ground_state": ["The learned potential PET-MAD, first guess at the structure, which DFT may not use (19 atoms): 10 s on 4 vCPUs (Intel Xeon).", "r²SCAN single point, 3 runs (19 atoms): from 20 s (128 k-points, light settings) to 24 s (32 k-points, spin-polarised) on 4 vCPUs (Intel Xeon), summing to 65 s.", "r²SCAN single point, 8 runs: from 11 s (19 atoms, 256 k-points) to 1.8 min (38 atoms, 64 k-points, spin-polarised, light settings) on 16 vCPUs, summing to 4.7 min.", "r²SCAN relaxation (19 atoms, 108 k-points, 6 steps): 27 s on 16 vCPUs (Intel Xeon).", "r²SCAN single point with band energies (19 atoms, 112 k-points, bands at 101 k-points): 41 s on 16 vCPUs (Intel Xeon).", "r²SCAN single point with density of states (19 atoms, 54 k-points, 432-point k-mesh for the density of states): 29 s on 16 vCPUs (Intel Xeon).", "r²SCAN+SOC single point with density of states (19 atoms, 54 k-points, 432-point k-mesh for the density of states): 70 s on 16 vCPUs (Intel Xeon).", "Together these used 2.1 vCPU-hours."]}}